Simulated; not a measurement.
{"formula": "ZnInGa5", "space_group": "P4/mmm", "property": "plasma frequency and Fermi velocity", "method": {"name": "r²SCAN", "program": "The DFT code and BoltzTraP2 26.3.1", "known_error": "In our tests on 28 metals, its plasma frequencies missed the measured ones by 13% in the median and were mostly too high, most of all in the magnets Fe and FeSn, at 1.7 and 2.6 times the measured."}, "notes": ["BoltzTraP2 interpolated the bands from 2352 irreducible k-points. The sums over the Fermi surface are at 300 K, without spin–orbit coupling. The plasma frequency is Drude's, unscreened. All electrons are taken to have one mean free path λ, which isn't calculated. Correlations that make electrons heavier are left out."], "structure": {"cell": {"a": 4.103, "c": 7.987}, "sites": [["Zn", "1a", 0, 0, 0], ["In", "1b", 0, 0, 0.5], ["Ga", "1d", 0.5, 0.5, 0.5], ["Ga", "4i", 0, 0.5, 0.2083]], "relaxed_in": "r²SCAN", "starting_structure": "a calculated one from the Alexandria database"}, "values": {"plasma_frequency_eV": 8.98, "rms_fermi_velocity_1e5_m_per_s": 12.6, "resistivity_times_mean_free_path_1e-16_ohm_m2": 8.08, "lowest_plasma_frequency_eV": 8.31, "highest_plasma_frequency_eV": 9.29, "resistivity_times_mean_free_path_along_best_axis_1e-16_ohm_m2": 7.65, "resistivity_times_mean_free_path_along_worst_axis_1e-16_ohm_m2": 9.08}, "ground_state": {"method": "r²SCAN", "program": "dft", "energy_above_hull_meV_per_atom": 134, "magnetic_order": "none"}, "notes_on_the_results": {"notes": ["The plasma frequency is 9.29 eV in the ab plane and 8.31 along c, with a root mean square of 8.98. On their own k-mesh, these sums have 0.37 states per eV and atom at the Fermi level.", "The resistivity times λ is 7.65 × 10⁻¹⁶ Ω m² in the ab plane and 9.08 along c, with a harmonic mean of 8.08."]}, "run_times": {"this_property": ["r²SCAN single point with band energies, 2 runs (7 atoms, 384 k-points): 8 s (bands at 65 k-points) and 10 s (bands at 160 k-points) on 4 vCPUs (AMD EPYC).", "r²SCAN single point with band energies, 8 runs (7 atoms, 384 k-points): from 8 s (bands at 320 k-points) to 26 s (bands at 1,176 k-points) on 16 vCPUs, summing to 2.1 min.", "BoltzTraP2, band interpolation and Boltzmann transport, 5 runs (7 atoms, 9 bands): from 14 s (160 irreducible k-points) to 50 s (2,352 irreducible k-points) on 4 vCPUs (Intel Xeon), summing to 2.0 min.", "Together these used 43 vCPU-minutes."]}}